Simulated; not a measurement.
{"formula": "Ag2BeSiS4", "space_group": "I-4", "property": "point defect", "of": {"defect": "P on Si's site"}, "method": {"name": "r²SCAN supercell at one k-point, searched from several starting structures in PBEsol, corrected for its size, and set against HSE06's band edges", "program": "VASP 6.6.1, with our DFT code for the band edges and the permittivity, and pydefect 0.10.1 for the correction", "known_error": "Twenty donors' levels were 0.15 eV from measured ones on average, but the seven deeper than 0.1 eV were 0.4 off and the worst 1.4; formation energies were 0.5 eV off for Schottky and Frenkel pairs, nearly all in halides, and a like calculation of neutral oxygen vacancies was 0.8 eV off."}, "notes": ["Charges from +1 to −3 were calculated, in a supercell of 48 atoms whose images lie 10.1 Å apart. There, at one mean-value k-point, away from Γ, VASP relaxed 17 defect structures with PBEsol, and then, with r²SCAN, the best at each charge that the defect held. A relaxation stops, often at its first step in the second functional, once it is predicted to gain under 4 meV more in the first or 8 meV in the second, and that gain is counted. One that runs out of steps may have up to 50 meV left. The size correction (after Kumagai and Oba) uses a static permittivity of 8.1 to 8.6 by axis.", "The remaining notes are on the crystal's structure and ground state.", "r²SCAN puts Cu's and Ag's filled d levels too high, so such a compound's gap is typically 0.6 to 1.1 eV too narrow, and can close."], "caution": "Some of these results are doubtful; see the notes after them.", "structure": {"cell": {"a": 5.63, "c": 9.646}, "sites": [["Ag", "2a", 0, 0, 0], ["Ag", "2c", 0, 0.5, 0.25], ["Be", "2b", 0, 0, 0.5], ["Si", "2d", 0, 0.5, 0.75], ["S", "8g", 0.1858, 0.25, 0.6232]], "relaxed_in": "r²SCAN", "starting_structure": "a calculated one from the Alexandria database"}, "values": {"host_band_gap_eV": 3.38, "stable_charges": [1, -1, -2, -3], "further_charges_may_be_stable": true, "transition_levels": [{"charges": "+1/-1", "above_valence_band_eV": 2.16, "below_conduction_band_eV": 1.22}, {"charges": "-1/-2", "above_valence_band_eV": 3.15, "below_conduction_band_eV": 0.23}, {"charges": "-2/-3", "above_valence_band_eV": 3.26, "below_conduction_band_eV": 0.12}], "formation_energy_with_fermi_level_at_valence_band_top_eV": {"+1": -0.47, "0": 1.77, "-1": 3.85, "-2": 7.0, "-3": 10.27}, "formation_energy_with_fermi_level_in_mid_gap_eV": 1.22, "growth_for_these_energies": {"favours_the_defect": "most", "chemical_potentials_from_elements_at_0_K_eV": {"P": -0.06, "Si": -1.32}, "in_equilibrium_with": ["solid BeS from the Materials Project", "solid SiS₂ from the Materials Project", "solid Ag₃P₁₁ from the Materials Project", "solid Ag₃PS₄ from the Materials Project"]}, "unpaired_electrons": {"+1": 0, "-1": 0, "-2": 1, "-3": 0}, "capture_of_a_carrier": {"charge_before": -1, "captures": "hole", "zero_phonon_line_eV": 2.09, "relaxation_energy_eV": 0.66, "mean_phonon_energy_meV": 34, "huang_rhys_factor": null, "classical_barrier_to_nonradiative_capture_eV": 0.77, "emission_peak_if_radiative_eV": 1.43, "emission_width_at_300_K_eV": 0.46}}, "ground_state": {"method": "r²SCAN", "program": "our DFT code", "energy_above_hull_meV_per_atom": 0, "magnetic_order": "none"}, "notes_on_the_results": {"notes": ["Aligned by the mean electrostatic potential, HSE06's valence-band top lies 0.54 eV below r²SCAN's, and its conduction-band bottom 0.16 eV above r²SCAN's, whose gap is 2.68 eV with the supercell's settings. Unless it is said below, a deep level stays put while those edges move, so its depth changes by that edge's shift.", "The level (+1/−1) takes more than one electron at once, but there the charge 0 lies 0.08 eV higher, so near that a negative U isn't shown.", "At a charge of +1, it has 4 S at 2.08 Å, where Si had 4 S at 2.14 Å. At a charge of −1, it has 4 S at 2.19 to 2.61 Å, where Si had 4 S at 2.14 Å, and lies 0.4 Å off the site. At a charge of −2, with one unpaired electron and 51% of the atoms' spin on one P, it has 3 S at 2.16 to 2.56 Å, where Si had 4 S at 2.14 Å (of which 1 S is now 3.19 Å away), and lies 1.1 Å off the site. At a charge of −3, it has 2 S at 2.15 to 2.22 Å and 1 Ag at 2.39 Å, where Si had 4 S at 2.14 Å (of which 2 S are now 2.91 to 3.26 Å away), and lies 1.1 Å off the site, and one Ag atom has moved 1.6 Å towards the defect's site.", "At a charge of −1 the defect can capture a hole from the valence-band top, which frees 2.09 eV. The atoms then move, by 8.6 amu^½ Å in mass-weighted distance, and give 0.66 eV to phonons, so the emission peaks at 1.43 eV. Of that relaxation, 0.09 eV is the correction for the cell's size, mostly for the ions' polarisation beyond it. The motion and its forces are only those within the cell. By the forces that set off that motion, the phonons' mean energy is 34 meV, and so the Huang–Rhys factor is 20. That makes the band 0.35 eV wide at half its height in the cold, and 0.46 eV at 300 K. The two states' parabolas cross 0.77 eV up, which is the classical barrier to capture without light. Any error in HSE06's gap passes into these energies. This capture is at the level (0/−1), 2.09 eV above the valence-band top and 1.30 eV below the conduction-band bottom. That isn't among the levels above, since the state at a charge of 0 misses being stable by 0.08 eV where it comes nearest. In that state, with one unpaired electron and 78% of the atoms' spin on three S and one P, it has 4 S at 2.14 to 2.35 Å, where Si had 4 S at 2.14 Å. Stiff modes rule the phonons' mean energy, and far softer ones the atoms' motion, so that Huang–Rhys factor can't be trusted. In our tests in GaN, this method's emission peaks were 0.15 to 0.9 eV too low.", "That near the conduction-band bottom, and at so high a charge, (−1/−2) and (−2/−3) may not lie in the gap at all, given the error of the correction for the cell's size.", "With the Fermi level less than 0.47 eV above the valence-band top its energy is below zero, so it would form until it had pushed the Fermi level back.", "The size correction reaches 1.8 eV, so the energy at a charge of −3 is less sure. The level (−2/−3) lies inside r²SCAN's own conduction band, and would leave the gap if it moved with that edge to HSE06's. The charge −2 is stable by only 0.06 eV, which is within this method's error, so it may not be stable at all. Only the nearest neighbours are listed, so longer bonds may be left out. HSE06 often makes so wide a gap too narrow, by a few tenths of an eV or, in the widest, by over 2 eV, so levels may lie further from one edge or both than is given, and one just inside the true gap may be missed. The edges' error also passes into the formation energies of charged states, and of those with a shallow or localised carrier."]}, "run_times": {"this_property": ["Our DFT code, r²SCAN single point (8 atoms, 4×4×4 k-mesh): 11 s on 4 vCPUs (AMD EPYC 7R43).", "Our DFT code, HSE06 single point with band energies (8 atoms, 4×4×4 k-mesh, bands at 1 k-point): 13 s on 16 vCPUs (AMD EPYC).", "Our DFT code, r²SCAN single point with band energies (8 atoms, 5×5×5 k-mesh, bands at 4 k-points): 7 s on 4 vCPUs (Intel Xeon 6975P-C).", "Our DFT code, r²SCAN DFPT Γ-point phonons, permittivity and Born charges with their ground state (8 atoms, 5×5×5 k-mesh, further k-points of its own for the field's response): 87 s on 4 vCPUs (Intel Xeon Platinum 8488C).", "pydefect, finite-size charge corrections, 19 runs: 2 to 3 s each on 4 vCPUs (AMD EPYC), summing to 39 s.", "Its runs, timed or not, include those on the perfect crystal, and any on an element, but not those behind its hull of competing phases."]}}